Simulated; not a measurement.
{"formula": "AgTa4Te8", "space_group": "R-3m", "property": "orbital make-up of the electronic states", "method": {"name": "r²SCAN+rVV10, with Löwdin's projections of the states", "program": "our DFT code", "known_error": "In our tests on 61 crystals, our DFT code and VASP agreed within 0.05 eV on a centre and 1 point on a share nine times in ten, but another choice of orbitals often changes a share by 10 to 60% of itself, and typically moves a centre by 0.1 eV, or by 0.3 for an early metal's d and 0.7 for a metal's p."}, "notes": ["Our DFT code projects the states on free atoms' orbitals, made orthogonal by Löwdin's method, and our own script averages over energy, so counts and shares are approximate.", "A shell's centre is the mean energy of the middle 80% of its filled states, over all its element's atoms, and its marks are the means around their 10% and 90% points. Its count includes its share of the bonds, so a formally empty shell has one too.", "Energies are from the Fermi level, and states are counted down to −12 eV, or −17 for Ta 5d, Te 5s and Te 5p. A shell may have gaps between its marks, so its centre is a mean and needn't be a level. Weight in a distant band can pull a mark far out, and the centre too.", "Densities of states are of both spins, and are converged to about 5%, except beside narrow peaks and in dips. Those at the Fermi level are averaged over about 0.1 eV, so beside a steep edge they take in its tail.", "The rest of the states lies in shells that aren't named, such as most elements' outer s, or in no orbital, as between the atoms. Most metals' empty p shells aren't projected on, so their neighbours' counts and shares take in part of that weight.", "These states are calculated without spin–orbit coupling, which would split Ta 5d and Te 5p."], "structure": {"cell": {"a": 7.37, "c": 22.988}, "sites": [["Ag", "3a", 0, 0, 0], ["Ta", "3b", 0, 0, 0.5], ["Ta", "9d", 0.5, 0, 0.5], ["Te", "6c", 0, 0, 0.2459], ["Te", "18h", 0.1665, 0.8335, 0.088]], "relaxed_in": "r²SCAN+rVV10", "starting_structure": "a calculated one from the Alexandria database"}, "values": {"filled_shells": {"Ag 4d": {"electrons_per_atom": 9.9, "centre_eV": -4.68, "lower_mark_eV": -5.5, "upper_mark_eV": -3.1}, "Ta 5d": {"electrons_per_atom": 4.1, "centre_eV": -2.78, "lower_mark_eV": null, "upper_mark_eV": -0.4}, "Te 5s": {"electrons_per_atom": 1.8, "centre_eV": -11.86, "lower_mark_eV": -12.8, "upper_mark_eV": -7.8}, "Te 5p": {"electrons_per_atom": 4.2, "centre_eV": -3.54, "lower_mark_eV": -5.7, "upper_mark_eV": -1.5}}, "states_at_the_fermi_level_per_eV_per_atom": 0.57, "mean_states_per_eV_per_atom_in_ranges_from_the_fermi_level": {"−1.5 to 0 eV": 0.44, "−0.3 to 0 eV": 0.55, "0 to 0.3 eV": 0.49, "0 to 1.5 eV": 0.52}, "shares_at_the_fermi_level_percent": {"Ta 5d": 71, "Te 5p": 23, "Te 5s": 1, "the rest": 5}, "states_at_the_fermi_level_per_eV_per_atom_of_its_element": {"Ag 4d": 0.027, "Ta 5d": 1.31, "Te 5s": 0.008, "Te 5p": 0.21}}, "ground_state": {"method": "r²SCAN+rVV10", "program": "our DFT code", "energy_above_hull_meV_per_atom": 114, "magnetic_order": "none"}, "notes_on_the_results": {"notes": ["Part of Ta 5d lies far down, among the s bands, which pull its lower mark down to −7.5 eV, so that isn't given as a value.", "Within 1.5 eV of the Fermi level the density of states, per eV and atom and averaged over about 0.1 eV, is highest (0.83) at +1.15 eV. Within 1.5 eV of the Fermi level it is lowest (0.23) at +0.40 eV."]}, "run_times": {"this_property": ["Our DFT code, r²SCAN+rVV10 single point with density of states (13 atoms, 6×6×6 k-mesh, 11×11×11 k-mesh for the density of states): 53 s on 16 vCPUs (Intel Xeon)."]}}